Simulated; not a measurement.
{"material": "amorphous SiO₂/largely crystalline HfO₂ with an oxide layer of 50% Pr and 50% Ti, at 3.6×10¹⁴ cations/cm²", "family": "thinner and thicker dipole layers between amorphous silica and largely crystalline hafnia", "design": {"dopant": "Pr", "codopant": "Ti", "share": 50, "cations": 4}, "added_cations_1e14_per_cm2": {"Pr": 1.81, "Ti": 1.81}, "method": "Learned potentials made this structure. NEP89 quenched the two films, and PET-MAD relaxed them, and then, with every mass set to 25 u, melted the middle of the stack at 5000 K, held it at 3200 K for 4.5 ps, cooled it to 1400 K in 9 ps and then to 100 K, and relaxed it. r²SCAN in our DFT code at 500 eV (PAW, Γ point, dipole correction) then relaxed it for up to 12 steps, towards 0.12 eV/Å. Atoms tagged 0 stayed where the potentials put them, and those tagged 2 moved as one body. The undoped stacks' and crystalline oxides' values were calculated beforehand in our DFT code, with the same PAW files. A threshold shift is the vacuum step of a blank, which is the same stack with a layer of HfO₂, less this stack's. The learned potential is poor for open 4f shells, so it melted La in place of Pr, and only the DFT relaxation tells the two apart. There Pr is trivalent, with its 4f electrons held in the core, so their levels are left out of the gap. The blank's layer has as many cations as this one. What HSE06 adds to the blank is taken from a blank with eight. No cell was tested for whether bonds still join the silica to the hafnia.", "check_against_measurements": "At this dose the method failed its check. With La, Al and Y, mean shifts from the blank were 0.165 V off, where predicting no shift gives 0.166, though the three came out in the measured order. From the stack with no layer, which wasn't the check's zero, they were 0.05 V off. The measured values were interpolated or scaled from other doses, and the other elements and quantities are unchecked at this one. No measured shift was compared for Pr. Measured with Ti alone, in other stacks: about +0.25 V for 1 nm of its oxide (Maeng et al., Applied Physics Letters 96, 082905, 2010).", "limits": "There is no silicon channel, gate metal or fixed charge, and the layer was put at the interface by hand. The potentials have no explicit long-range electrostatics. PET-MAD's energies favour large dipoles more than r²SCAN's do, so it probably exaggerates differences between layers. The slab's free faces can set its gap. The melt's height is fixed by an assumed volume for each oxide, which the added thickness mostly repeats.", "note": "This is one small glass. Its step scatters from glass to glass by 0.6 to 1.2 V, depending on the layer, so only the mean of many is a prediction. A state's shares are as our DFT code divides it among the atoms, and another division would give other shares.", "caution": "Some of these results are doubtful; see the notes after them.", "zero_of_the_shifts": "The blank only adds HfO₂ to HfO₂, which should shift nothing, yet its vacuum step lies 0.21 ± 0.05 V from that of the stack with no layer, for an unknown cause. So the zero of these shifts is unsure by about that much, and those from the blank were mostly more negative than the measured ones.", "threshold_shift_of_all_cells_V": {"mean": -0.266, "standard_error": 0.067, "cells": 128, "mean_from_the_stack_with_no_layer": -0.053}, "r2SCAN": {"vacuum_step_hafnia_less_silica_eV": -0.705, "slab_gap_eV": 3.111, "highest_filled_state_shares": {"O": 0.96, "Si": 0.0, "Hf": 0.02, "Pr": 0.02, "Ti": 0.0}, "lowest_empty_state_shares": {"O": 0.2, "Si": 0.01, "Hf": 0.07, "Pr": 0.0, "Ti": 0.72}, "threshold_shift_V": -0.567, "largest_force_left_eV_per_angstrom": 0.268, "dopants": {"Pr": {"effective_coordination_number": 4.42, "oxygen_bond_angstrom": 2.365, "share_of_its_oxygens_on_Si": 0.22, "share_of_its_oxygens_on_Hf": 0.89}, "Ti": {"effective_coordination_number": 4.29, "oxygen_bond_angstrom": 1.848, "share_of_its_oxygens_on_Si": 0.56, "share_of_its_oxygens_on_Hf": 0.44}}, "Si_O_Si_bridges": 43, "oxygens_on_one_Si": 10, "O_O_bonds": 0}, "structure_from_the_learned_potentials": {"cell_angstrom": [10.5, 10.5, 28.0], "elements": "O Si O O O Si Si Si Si O O Si O O O O Si O O O O O O Si O Si O O O O O Si O O O O Si O O Si O O Si O Si Si O O O Si Si Si Si O Si Si O Si O O O Si Si O O O O O O O O O O Hf O O O Hf Hf Hf O O O Hf O O O O Hf Hf Hf Hf O Hf Hf O O O O O Hf Hf O O O Hf Hf Hf O O O O O O O Hf O O O O O O O Hf O O Hf Hf Hf O O Hf O O O O Hf O O O O O O Hf Pr O Ti Ti O O O O O Pr O", "tags": "10011101111111000001100011010111011110101011100001010001110100000111000122221112212121111111212211222121222122221112111221121212211122112211221211111111111", "positions_angstrom": [[6.278, 9.951, 12.142], [4.524, 10.298, 5.831], [1.972, 4.996, 6.377], [5.622, 2.337, 12.724], [3.204, 5.458, 10.71], [5.728, 3.392, 11.525], [3.104, 3.962, 6.947], [1.909, 8.51, 13.046], [6.032, 8.708, 11.147], [1.127, 8.726, 9.876], [8.119, 8.604, 13.841], [1.731, 10.064, 10.527], [5.657, 4.864, 12.195], [1.079, 2.302, 12.806], [4.598, 0.019, 7.469], [3.506, 0.895, 5.168], [0.924, 6.164, 6.842], [7.426, 4.479, 6.224], [9.435, 8.549, 8.541], [1.997, 7.333, 11.948], [8.962, 0.79, 12.188], [1.912, 10.171, 6.772], [0.801, 6.593, 8.411], [9.848, 1.529, 6.175], [1.922, 9.848, 12.127], [8.297, 6.743, 11.065], [3.828, 8.836, 5.607], [9.902, 2.845, 10.883], [4.62, 3.964, 6.28], [1.928, 3.198, 10.302], [5.818, 6.474, 14.232], [0.055, 7.68, 9.335], [3.237, 8.404, 8.125], [7.091, 3.3, 10.636], [7.564, 8.182, 10.951], [3.126, 8.677, 14.109], [5.502, 1.689, 14.222], [7.57, 10.186, 7.424], [1.11, 4.77, 12.19], [2.565, 8.672, 6.651], [0.613, 0.706, 10.41], [9.697, 3.078, 6.582], [0.856, 3.254, 11.526], [5.157, 7.496, 11.867], [5.041, 6.207, 12.841], [2.15, 1.126, 6.051], [9.974, 0.565, 7.488], [9.91, 5.659, 6.458], [6.497, 2.114, 6.811], [3.253, 4.047, 9.929], [7.138, 0.727, 6.241], [9.61, 1.213, 10.772], [8.919, 4.444, 6.93], [8.658, 4.427, 8.548], [4.135, 9.626, 8.754], [7.327, 4.408, 9.452], [5.338, 9.098, 9.721], [2.344, 5.801, 12.009], [6.092, 4.233, 8.426], [4.009, 1.044, 14.358], [2.488, 2.455, 6.947], [8.942, 10.105, 8.306], [6.124, 3.7, 6.883], [1.508, 7.546, 6.168], [8.492, 1.073, 5.396], [7.323, 5.84, 10.158], [8.67, 0.475, 9.667], [9.805, 6.876, 10.516], [3.309, 4.565, 8.412], [6.03, 0.002, 5.295], [0.724, 1.404, 5.318], [4.495, 3.186, 10.496], [3.635, 2.767, 21.014], [5.385, 3.884, 21.296], [0.138, 5.294, 20.814], [5.379, 5.254, 22.764], [0.104, 4.209, 17.171], [8.851, 3.044, 17.047], [7.319, 5.322, 18.73], [7.138, 1.301, 22.405], [7.136, 0.044, 20.823], [3.516, 2.092, 17.243], [1.884, 0.004, 22.777], [7.762, 6.762, 14.301], [7.133, 8.018, 21.006], [7.167, 9.605, 17.102], [0.571, 8.113, 13.843], [1.808, 4.044, 19.169], [10.007, 9.01, 15.203], [3.612, 0.218, 18.66], [1.572, 2.705, 17.671], [5.418, 2.999, 17.489], [3.624, 5.294, 20.814], [0.151, 1.715, 14.475], [8.889, 3.882, 21.298], [8.882, 5.257, 22.765], [1.943, 9.281, 19.189], [5.519, 4.274, 19.104], [8.891, 0.005, 22.775], [5.386, 0.005, 22.778], [5.383, 9.135, 21.305], [0.267, 5.458, 18.711], [3.632, 0.043, 20.822], [5.494, 2.877, 15.322], [0.138, 2.767, 21.016], [3.629, 6.546, 22.399], [1.886, 3.885, 21.302], [0.276, 10.316, 18.694], [0.137, 0.045, 20.817], [0.132, 8.019, 21.009], [5.389, 2.447, 22.825], [1.878, 7.698, 22.829], [8.89, 3.973, 19.139], [8.788, 9.563, 19.195], [7.283, 1.853, 17.587], [3.637, 1.298, 22.405], [5.238, 1.455, 18.883], [8.384, 6.135, 12.569], [7.235, 4.34, 16.981], [1.888, 2.447, 22.832], [5.383, 7.695, 22.827], [1.823, 1.201, 18.949], [9.256, 0.194, 14.605], [7.13, 6.548, 22.394], [6.57, 6.99, 17.985], [7.128, 5.293, 20.81], [8.271, 8.103, 17.69], [8.884, 9.135, 21.301], [0.138, 1.296, 22.406], [3.478, 5.723, 13.24], [6.717, 0.69, 14.454], [6.86, 0.189, 18.7], [7.14, 2.768, 21.011], [8.879, 7.697, 22.826], [3.568, 9.775, 16.833], [4.028, 4.655, 16.863], [1.881, 9.135, 21.302], [3.631, 8.018, 21.015], [1.699, 6.604, 18.138], [9.049, 6.572, 18.794], [1.882, 5.255, 22.776], [8.887, 2.448, 22.832], [9.22, 2.875, 15.111], [0.132, 6.549, 22.399], [3.356, 3.82, 14.97], [1.233, 10.438, 15.163], [7.752, 10.35, 13.255], [3.059, 10.168, 15.198], [3.108, 10.442, 9.753], [5.273, 9.426, 19.193], [1.529, 2.668, 15.573], [8.873, 7.243, 15.885], [10.237, 9.045, 17.175], [3.807, 6.304, 18.517], [10.257, 1.535, 17.59]]}, "structure_after_r2SCAN": {"cell_angstrom": [10.5, 10.5, 28.0], "elements": "O Si O O O Si Si Si Si O O Si O O O O Si O O O O O O Si O Si O O O O O Si O O O O Si O O Si O O Si O Si Si O O O Si Si Si Si O Si Si O Si O O O Si Si O O O O O O O O O O Hf O O O Hf Hf Hf O O O Hf O O O O Hf Hf Hf Hf O Hf Hf O O O O O Hf Hf O O O Hf Hf Hf O O O O O O O Hf O O O O O O O Hf O O Hf Hf Hf O O Hf O O O O Hf O O O O O O Hf Pr O Ti Ti O O O O O Pr O", "tags": "10011101111111000001100011010111011110101011100001010001110100000111000122221112212121111111212211222121222122221112111221121212211122112211221211111111111", "positions_angstrom": [[6.246, 10.069, 12.11], [4.524, 10.298, 5.831], [1.972, 4.996, 6.377], [5.629, 2.518, 12.809], [3.084, 5.638, 10.674], [5.734, 3.542, 11.585], [3.104, 3.962, 6.947], [1.841, 8.718, 13.157], [6.026, 8.798, 11.149], [1.126, 8.728, 9.928], [8.072, 8.863, 13.841], [1.723, 10.104, 10.53], [5.744, 5.031, 12.217], [0.89, 2.464, 12.864], [4.598, 0.019, 7.469], [3.506, 0.895, 5.168], [0.924, 6.164, 6.842], [7.426, 4.479, 6.224], [9.435, 8.549, 8.541], [1.936, 7.431, 12.195], [8.832, 0.931, 12.144], [1.912, 10.171, 6.772], [0.801, 6.593, 8.411], [9.848, 1.529, 6.175], [1.988, 9.948, 12.12], [8.287, 6.816, 11.09], [3.828, 8.836, 5.607], [9.886, 2.918, 10.809], [4.62, 3.964, 6.28], [1.916, 3.292, 10.366], [5.827, 6.69, 14.235], [0.061, 7.69, 9.346], [3.237, 8.404, 8.125], [7.069, 3.364, 10.664], [7.541, 8.242, 10.939], [3.0, 8.952, 14.276], [5.413, 1.936, 14.325], [7.57, 10.186, 7.424], [1.064, 4.895, 12.188], [2.565, 8.672, 6.651], [0.581, 0.728, 10.445], [9.697, 3.078, 6.582], [0.788, 3.373, 11.54], [5.112, 7.616, 11.865], [5.064, 6.337, 12.856], [2.15, 1.126, 6.051], [9.974, 0.565, 7.488], [9.91, 5.659, 6.458], [6.497, 2.114, 6.811], [3.21, 4.181, 9.968], [7.138, 0.727, 6.241], [9.58, 1.28, 10.759], [8.919, 4.444, 6.93], [8.658, 4.427, 8.548], [4.135, 9.626, 8.754], [7.327, 4.441, 9.458], [5.348, 9.138, 9.705], [2.313, 5.918, 12.051], [6.092, 4.233, 8.426], [3.864, 1.418, 14.456], [2.488, 2.455, 6.947], [8.942, 10.105, 8.306], [6.124, 3.7, 6.883], [1.508, 7.546, 6.168], [8.492, 1.073, 5.396], [7.356, 5.877, 10.166], [8.671, 0.502, 9.646], [9.798, 6.9, 10.527], [3.309, 4.565, 8.412], [6.03, 0.002, 5.295], [0.724, 1.404, 5.318], [4.463, 3.388, 10.6], [3.589, 3.059, 21.216], [5.339, 4.175, 21.497], [0.092, 5.586, 21.015], [5.333, 5.546, 22.966], [0.056, 4.545, 17.365], [8.823, 3.366, 17.256], [7.327, 5.628, 18.944], [7.092, 1.592, 22.606], [7.09, 0.336, 21.025], [3.432, 2.857, 17.26], [1.838, 0.296, 22.978], [7.755, 7.028, 14.348], [7.087, 8.31, 21.208], [7.088, 9.926, 17.295], [0.439, 8.49, 13.9], [1.741, 4.304, 19.37], [9.901, 9.38, 15.294], [3.545, 0.284, 18.875], [1.512, 3.029, 17.817], [5.411, 3.377, 17.609], [3.578, 5.586, 21.015], [0.046, 2.068, 14.622], [8.843, 4.174, 21.5], [8.836, 5.549, 22.967], [1.86, 9.53, 19.383], [5.493, 4.554, 19.301], [8.845, 0.297, 22.977], [5.34, 0.297, 22.98], [5.337, 9.427, 21.507], [0.297, 5.788, 18.908], [3.586, 0.335, 21.023], [5.503, 3.123, 15.422], [0.092, 3.059, 21.218], [3.583, 6.837, 22.601], [1.84, 4.177, 21.504], [0.209, 10.619, 18.851], [0.091, 0.337, 21.019], [0.086, 8.311, 21.21], [5.343, 2.739, 23.026], [1.832, 7.99, 23.03], [8.859, 4.272, 19.352], [8.742, 9.841, 19.37], [7.26, 2.197, 17.868], [3.591, 1.59, 22.606], [5.05, 1.658, 18.796], [8.369, 6.322, 12.636], [7.223, 4.67, 17.182], [1.842, 2.739, 23.034], [5.337, 7.987, 23.028], [1.854, 1.439, 18.964], [9.124, 0.534, 14.656], [7.084, 6.84, 22.596], [6.53, 7.309, 18.262], [7.082, 5.585, 21.011], [8.218, 8.414, 17.84], [8.838, 9.427, 21.503], [0.092, 1.588, 22.607], [3.516, 5.773, 13.22], [6.501, 0.787, 14.514], [6.777, 0.509, 18.868], [7.094, 3.06, 21.213], [8.833, 7.989, 23.027], [3.445, 10.194, 16.925], [4.315, 5.197, 16.938], [1.835, 9.427, 21.504], [3.585, 8.31, 21.216], [1.753, 6.87, 18.32], [9.048, 6.875, 18.901], [1.836, 5.547, 22.977], [8.841, 2.74, 23.033], [9.123, 3.211, 15.303], [0.086, 6.841, 22.6], [3.357, 4.161, 15.216], [1.116, 10.787, 15.264], [7.631, 10.582, 13.28], [2.931, 10.505, 15.275], [3.084, 10.457, 9.715], [5.218, 9.645, 19.394], [1.418, 3.031, 15.68], [8.757, 7.624, 15.979], [10.158, 9.424, 17.281], [3.925, 6.555, 18.722], [10.184, 1.839, 17.781]]}, "notes_on_the_results": {"known_limit": "Where our DFT code holds a lanthanide's 4f shell in the core, it uses pslibrary's PAW files with an added f projector. That projector was set by agreement with VASP, so a repeat in VASP isn't wholly independent. "}, "run_times": ["melt and quench of 2 cells with the learned potential PET-MAD, 64 runs (155 atoms): 2,982 to 7,378 s each on 4 vCPUs (AMD EPYC, Intel Xeon).", "r²SCAN relaxation in our DFT code, 128 runs (155 atoms): 131 to 1,157 s each on 16 vCPUs (AMD EPYC, Intel Xeon).", "HSE06 single point in our DFT code, 4 runs (155 atoms): 582 to 663 s each on 16 vCPUs (AMD EPYC)."]}